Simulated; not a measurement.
{"fragment": "cyclo[C(CHC)CCHCHCCH(O)]", "formula": "C8H4O", "face": "Ru(10-15)", "about": "Part of a network of reactions for the thermal atomic layer deposition of Ru on itself. The slab was cut from the crystal at rev-vdW-DF2's lattice (a = 2.711, c = 4.276 Å), and is 7.2 Å thick, with its lowest 50% of atoms held. It has narrow (0001) terraces, between steps of both close-packed sorts. In rev-vdW-DF2's tests of this slab with Cl, CO and an adatom, a finer k-mesh than the energies' moved an energy of adsorption by up to 0.01 eV (0.6%), a wider cell (where the site was the same) by 0.01 eV (0.6%), and more held layers by 0.13 eV (7.0%), where the percentages are of those energies' mean size.", "method": "Plane-wave PAW DFT. rev-vdW-DF2 made the structures and vibrations, from starts that learned potentials proposed, and r²SCAN+rVV10, optB88-vdW and RPBE are single points on those structures. optB88-vdW is close kin to rev-vdW-DF2, so their agreement shows little, and RPBE has no dispersion, so it binds large fragments too weakly. A star marks what is adsorbed. Each fragment is alone in its cell on a clean face, where a film that grows is crowded and rough. Energies are electronic, with no zero-point energy unless they say so. The slab is Ru80, with its lowest 40 atoms held, in a cell of 1.35 nm² by 22.5 Å, with a dipole correction. Its k-mesh is 2×2 shifted for structures and 3×3 for energies, which are extrapolated from a Gaussian smearing of 0.2 eV. Each energy had a search for lower electronic states. rev-vdW-DF2's also tested for a magnet, and the other methods have spin only where it found one. Free molecules and solids were relaxed in rev-vdW-DF2 too, in cells and meshes of their own, and each method has one cutoff for them and the slab. Atoms count as bonded within 1.22 times the sum of their covalent radii plus 0.1 Å, and hollows of different stacking aren't told apart. Wavenumbers are with the slab held still, so by the reduced mass the stretch of a bond to one of its atoms is too low, by up to about half where that atom is much the lighter.", "search": "The learned potential PET-MAD relaxed 112 starts, which were made by docking it at random sites. It then tried 96 changes to the lowest. Another learned potential relaxed 144 more starts. DFT relaxed 2 of the proposed structures.", "known_errors": ["Against 9 binding energies of H, O and small molecules on Ru, Rh and Ir, derived from measurements, the mean absolute error was 0.33 eV (29% of the mean size) in rev-vdW-DF2, 0.49 (43%) in r²SCAN+rVV10, 0.33 (29%) in optB88-vdW and 0.29 (25%) in RPBE. In rev-vdW-DF2, all of them were too strong. RPBE's error is mostly that of NH₃ and two alkanes, which it binds too weakly or not at all. In rev-vdW-DF2, 7 differences between them of over 0.2 eV (0.61 on average) were 25% off, and 100% had the right sign. So rev-vdW-DF2 missed our pass mark (0.2 eV and 25%, with differences under 50% off and 85% right in sign). Trends between faces are barely tested. No measured case had a halogen, a precursor or a large ligand, or was on Mo or a compound.", "A random 75 early fragments were searched again, about three times as hard and from another seed. In rev-vdW-DF2 that found a state over 0.1 eV lower (3% of a mean formation energy) in 6 of them, by at most 0.8 eV. The larger ones among them had had about 50 to 65 starts on PET-MAD, where later ones have 112."], "first_starts_that_became_something_else_on_PET-MAD": {"CCHCHCC(CHC)CHO*": 11, "cyclo[C(CHC)C(O)CCHCHC]* + H*": 11, "CCHCCCHCHCCHO*": 4, "cyclo[C(CHC)C(CHO)CHCHC]*": 3, "others": 13}, "formation_energy_eV": {"reaction": "8 CH4(g) + H2O(g) → cyclo[C(CHC)CCHCHCCH(O)]* + 15 H2(g)", "rev-vdW-DF2": 8.03, "r²SCAN+rVV10": 9.0, "optB88-vdW": 8.27, "RPBE": 11.65, "range": "3.62 eV, 39% of their mean size (0.97 eV without RPBE)", "signs": "agree"}, "in_rev-vdW-DF2": {"bonded": "C to 3 Ru; C to 1 Ru (×4); C to 2 Ru (×2); O to 2 Ru", "bonds_to_the_slab_Å": {"C1–Ru(s)": [1.97, 2.12, 2.12], "C2–Ru(s)": [2.33], "C4–Ru(s)": [2.21], "C5–Ru(s)": [2.16, 2.17], "C6–Ru(s)": [2.21], "C8–Ru(s)": [2.43], "C10–Ru(s)": [2.11, 2.14], "O13–Ru(s)": [2.03, 2.17]}, "own_bonds_Å": {"C1–C2": 1.41, "C2–C4": 1.5, "C4–C5": 1.45, "C5–C6": 1.48, "C6–C8": 1.43, "C8–C10": 1.45, "C4–C11": 1.56, "C10–C11": 1.53, "C11–O13": 1.43}, "bader_charge_e": -1.77, "bader_charges_e": {"C1": -0.49, "C2": -0.07, "C4": -0.11, "C5": -0.27, "C6": -0.12, "C8": -0.1, "C10": -0.3, "C11": 0.49, "O13": -0.98}, "work_function_eV": {"clean": 4.87, "with_it": 4.65}, "d_band_centre_of_the_bonded_atoms_when_clean_eV": -1.44, "largest_move_of_a_slab_atom_Å": 0.16, "wavenumbers_cm-1": "161 201 251 283 296 351 398 406 413 428 488 517 530 552 572 587 691 722 741 776 806 840 943 954 969 1022 1054 1154 1166 1181 1230 1249 1283 1308 1320 2844 2987 3008 3034", "poses_and_their_eV_above_it_on_the_structures_mesh": [["C to 3 Ru; C to 1 Ru (×4); C to 2 Ru (×2); O to 2 Ru", 0.0], ["C to 4 Ru; C to 1 Ru (×3); C to 2 Ru (×2); C to 3 Ru; O to 2 Ru", 0.64]], "structure_Å": "C1 0.00 0.00 1.09; C2 1.19 0.68 1.44; H3 2.01 0.17 1.96; C4 1.37 2.16 1.27; C5 0.37 3.21 1.20; C6 0.83 4.60 1.39; H7 0.27 5.25 2.08; C8 2.17 4.96 1.04; H9 2.50 5.98 1.25; C10 3.15 3.95 0.68; C11 2.87 2.59 1.33; H12 3.23 2.60 2.39; O13 3.59 1.55 0.67; Ru(s) 1.07 -0.13 -0.74; Ru(s) -1.31 0.92 -0.06; Ru(s) -0.80 -1.71 0.12; Ru(s) 0.76 2.51 -0.82; Ru(s) -1.43 3.54 0.06; Ru(s) 0.49 5.27 -0.69; Ru(s) 2.81 4.12 -1.43; Ru(s) 5.05 4.38 -0.13; Ru(s) 3.12 1.41 -1.44; Ru(s) 5.44 1.70 -0.15"}, "run_times": ["a search for a fragment's poses with the learned potential PET-MAD (93 atoms): 585 s on 16 vCPUs (AMD EPYC).", "relaxations with a learned potential, and not DFT (93 atoms): 47 s on one shared H100.", "rev-vdW-DF2 relaxation of a slab, 3 runs (80 to 93 atoms): 45 to 105 s each on 16 vCPUs (AMD EPYC).", "rev-vdW-DF2 single point on a slab, with a search for lower electronic states, 3 runs (80 to 93 atoms): 29 to 545 s each on 16 vCPUs (AMD EPYC, Intel Xeon).", "r²SCAN+rVV10 single point on a slab, with a search for lower electronic states, 2 runs (80 to 93 atoms): 156 to 191 s each on 16 vCPUs (AMD EPYC).", "optB88-vdW single point on a slab, with a search for lower electronic states, 2 runs (80 to 93 atoms): 54 to 143 s each on 16 vCPUs (AMD EPYC, Intel Xeon).", "RPBE single point on a slab, with a search for lower electronic states, 2 runs (80 to 93 atoms): 37 to 60 s each on 16 vCPUs (AMD EPYC).", "rev-vdW-DF2 force constants of an adsorbate by finite differences in the DFT code, 3 runs (93 atoms): 515 to 1,661 s each on 16 vCPUs (AMD EPYC, Intel Xeon)."]}